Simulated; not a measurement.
{"formula": "HfNb2Zn", "space_group": "P4/mmm", "property": "plasma frequency and Fermi velocity", "method": {"name": "r²SCAN", "program": "The DFT code and BoltzTraP2 26.3.1", "known_error": "In our tests on 28 metals, its plasma frequencies missed the measured ones by 13% in the median and were mostly too high, most of all in the magnets Fe and FeSn, at 1.7 and 2.6 times the measured."}, "notes": ["BoltzTraP2 interpolated the bands from 273 irreducible k-points. The sums over the Fermi surface are at 300 K, without spin–orbit coupling. The plasma frequency is Drude's, unscreened. All electrons are taken to have one mean free path λ, which isn't calculated. Correlations that make electrons heavier are left out."], "structure": {"cell": {"a": 3.976, "c": 4.524}, "sites": [["Hf", "1a", 0, 0, 0], ["Nb", "2e", 0, 0.5, 0.5], ["Zn", "1c", 0.5, 0.5, 0]], "relaxed_in": "r²SCAN", "starting_structure": "a calculated one from the Alexandria database"}, "values": {"plasma_frequency_eV": 4.34, "rms_fermi_velocity_1e5_m_per_s": 4.26, "resistivity_times_mean_free_path_1e-16_ohm_m2": 11.9, "lowest_plasma_frequency_eV": 4.25, "highest_plasma_frequency_eV": 4.52, "resistivity_times_mean_free_path_along_best_axis_1e-16_ohm_m2": 11.1, "resistivity_times_mean_free_path_along_worst_axis_1e-16_ohm_m2": 12.4}, "ground_state": {"method": "r²SCAN", "program": "dft", "energy_above_hull_meV_per_atom": 81, "magnetic_order": "none"}, "notes_on_the_results": {"notes": ["The plasma frequency is 4.25 eV in the ab plane and 4.52 along c, with a root mean square of 4.34. On their own k-mesh, these sums have 0.71 states per eV and atom at the Fermi level.", "The resistivity times λ is 12.4 × 10⁻¹⁶ Ω m² in the ab plane and 11.1 along c, with a harmonic mean of 11.9."]}, "run_times": {"this_property": ["r²SCAN single point with band energies, 3 runs (4 atoms, 588 k-points): from 9 s (bands at 108 k-points) to 11 s (bands at 320 k-points) on 4 vCPUs (Intel Xeon), summing to 31 s.", "BoltzTraP2, band interpolation and Boltzmann transport, 2 runs (4 atoms, 6 bands): 7 s (108 irreducible k-points) and 8 s (273 irreducible k-points) on 4 vCPUs (AMD EPYC).", "Together these used 3.1 vCPU-minutes."]}}